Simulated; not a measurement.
{"what": "the F 1s, Si 2p and O 1s XPS lines at a defect", "defect": "a dangling bond on Si, backed by three Si (a centre of the Pb family)", "passivant": "F", "place": "0.9 Å into the Si from interface 1, Si(001) under Si₄O₅N₂", "stack": "Si₄O₅N₂ on Si(001)", "series": ["XPS lines: one dangling bond's passivants (at H119, a dangling bond on Si, backed by three Si (a centre of the Pb family)) in a stack of Si₄O₅N₂ on Si(001), by the passivant", "XPS lines: F on the dangling bonds in a stack of Si₄O₅N₂ on Si(001)"], "model": "The clean cell has 236 atoms and is 11.5 × 11.5 Å in the plane. It repeats 18 Å of Si and 11 Å of amorphous Si₄O₅N₂, with no vacuum. In the plane the Si has r²SCAN's lattice constant (a = 5.444 Å). The film is one small, fully bonded network of about 2.4 g/cm³, which stands in for the glass. The channel's atoms with one, two and three bonds to O or N number 4, 4 and 1 at interface 1, and 4, 5 and 3 at interface 2. The cell is one of 48 networks that were annealed by switching bonds under a model of springs, with six H atoms on chosen sorts of site. The learned potential PET-MAD relaxed the lowest, and r²SCAN chose among eight for a low energy, a clean gap, a small field in the channel and a usual density. The cell was aged until 47 anneals and pushes with PET-MAD proposed nothing that r²SCAN put 0.01 eV lower. r²SCAN then relaxed its atoms and its period. A real interface has many local structures, and this is only one.", "method": "XPS binding energies by ΔSCF in VASP 6.6.1, with plane waves to 420 eV and PAW potentials, in the screened hybrid HSE06, the meta-GGA r²SCAN and the GGA PBEsol, each self-consistent. A binding energy is the total energy with one core electron taken from one atom, less the ground state's, with the atoms held. The valence electrons relax about the hole. The hole is spherical and has no spin, and the other core electrons are frozen, so there are no multiplets, spin–orbit splittings, satellites or widths. The structures were relaxed beforehand in our DFT code's HSE06. The runs have the one k-point (¼, ¼, ¼). The electron leaves the cell, and the hole's periodic images are removed by this study's own solution of Komsa and Pasquarello's model, with the layers' calculated optical permittivities. That leaves a lone hole at its nearest interface, with the thick layer on each side going on for ever, and with any layer of under 8.5 Å between them as it is. No layer has free carriers. The defect has the lowest form that a search found near its site, from starts that were built by rule or proposed by learned potentials. It's named as it was built, and its bonds show what it became. Only a few of the added and near atoms have a hole. Most near ones were picked for a bond to an added atom or for the largest change of their potential in our DFT code, so they aren't typical. Each charge has the spin that a search for lower electronic states found in our DFT code, and keeps it with the hole. Of the charges that stayed at the defect, those given are up to three that HSE06 has lowest as the Fermi level crosses the gap of Si, with the one at its top, and the neutral one of a bare O vacancy. None under −4 was tried, and those over +4 only for some impurities and added protons. The defect's own images are removed by that model too, with static permittivities, and its cell is lined up with the clean stack at the far atoms. The PAW files are F, H, N, O and Si_GW. VASP's warning from BRMIX comes once, as a charged cell's run starts from neutral atoms' densities, and is harmless there. Where mixing didn't settle, a run went on by direct minimisation, and any error from FEXCP is that first try's.", "known_errors": "Against measurements, this study's HSE06 values (r²SCAN's at metals) were off on average by 0.32 eV (28.4%) in 55 shifts of atoms at interfaces or defects (with the right sign in 50 of the 51 of 0.3 eV or more), 0.33 eV (12.1%) in 16 shifts between layers (with the right sign in 16 of the 16 of 0.3 eV or more) and 0.42 eV (42% of a typical shift of 1 eV) in 38 lines counted from another element's or from a metal's Fermi level. Our marks are 25% with nine right signs in ten for each of the first two groups, and 0.5 eV for the third. By those, the first misses. Without GeO₂'s values, whose miss led us to change Ge's PAW file, the first group was 0.29 eV (26.6%) off, and the first misses. 49 more measured values have no calculated one. A measured peak's assignment to a bonding is itself often inferred, and some were measured on another shell, as Ga's and Ge's 3d. Of the shifts in the first two groups, Si's 36 were 0.20 eV (10.8%) off; O's 12 were 0.50 eV (32.1%) off. As a test of the frozen core, HSE06's shifts between gas molecules were set against all-electron ΔSCF in PySCF: F 1s was, on average over 9 shifts, 0.05 eV (3%) off, mostly too large; Si 2p was, on average over 5 shifts, 0.26 eV (12%) too large; O 1s was, on average over 15 shifts, 0.02 eV (1%) off. In r²SCAN, a cell of twice the area moved six shifts in three clean stacks by up to 0.04 eV (4% of a shift of 1 eV), and a 4 × 4 mesh of k-points by up to 0.01. A shift between two layers includes this model's interface dipole. Its error can only be judged from the band offsets, which have the functional's own error too. Over this study's defects the size checks average 0.02, 0.03 and 0.07 eV at charges 0, ±1 and ±2 (about 9, 3 and 6% of the initial-state changes), though far-reaching forms have none. At ±3 and ±4, where few have one, the correction for the defect's images averages 0.4 eV (25%). No higher charge has one, so those are the least sure. ", "conventions": "A shift is positive where the binding energy is higher, and counts from a layer's mean line in the clean stack: Si 2p from that of the Si and O 1s from that of the amorphous Si₄O₅N₂. A mean line is that of the layer's regular inner atoms, with their mean initial state and the mean screening of up to three of them. A shift's initial-state part is that of the core's Kohn–Sham level in the ground state, and its final-state part is the rest, which comes from how the hole is screened. Each binding energy is calculated as a difference from the same line in a gas, and put on an absolute scale by the measured F 1s at 694.23 eV in HF (as given in Huang, J. Chem. Theory Comput., 20, 7990, 2024), Si 2p at 107.3 eV in SiH₄ (as given in Ozaki, arXiv:1607.05544, 2016) and O 1s at 539.9 eV in H₂O (as given in Huang, J. Chem. Theory Comput., 20, 7990, 2024). A shift uses no measured value. The valence edge of Si is its bulk's, at the layer's middle in the clean stack, in each functional's own bands, and a crystal's includes spin–orbit coupling. Its distance from this cell's last filled level is our DFT code's, with r²SCAN's for PBEsol. A measurement from the Fermi level is higher by that level's height over the edge. An IAO charge is an atom's charge in our DFT code's intrinsic atomic orbitals, in HSE06, without the hole. Atoms keep their numbers in the clean stack. A depth counts from the plane that divides two layers, which an interface's own atoms can lie on either side of. Both interfaces are Si(001) under Si₄O₅N₂. Added atoms follow the last. A change is an atom's binding energy with the defect, less its own in the clean stack. Places in Å count from the defect's centre, with z across the layers.", "mean_lines_of_the_clean_stack": [{"line": "Si 2p", "layer": "Si", "inner_atoms": 81, "of_which_a_hole_counts_in_the_mean": 1, "shift_eV": "the zero", "Si 2p binding energy from the valence edge of Si, eV": {"HSE06": 99.16, "r²SCAN": 99.3, "PBEsol": 99.62}, "standard_deviation_of_their_initial_state_shifts_in_PBEsol_eV": 0.12, "slope_of_the_layer's_initial_state_shifts_along_z_in_PBEsol_eV_per_nm": 0.03, "part of the line that is screening by the other layers, in the continuum model, eV": 0.02}, {"line": "Si 2p", "layer": "amorphous Si₄O₅N₂", "inner_atoms": 14, "of_which_a_hole_counts_in_the_mean": 3, "shift_eV": {"HSE06": 3.64, "r²SCAN": 3.76, "PBEsol": 3.39}, "Si 2p binding energy from the valence edge of Si, eV": {"HSE06": 102.8, "r²SCAN": 103.06, "PBEsol": 103.01}, "standard_deviation_of_their_initial_state_shifts_in_PBEsol_eV": 0.24, "slope_of_the_layer's_initial_state_shifts_along_z_in_PBEsol_eV_per_nm": -0.26, "part of the line that is screening by the other layers, in the continuum model, eV": -0.2}, {"line": "O 1s", "layer": "amorphous Si₄O₅N₂", "inner_atoms": 17, "of_which_a_hole_counts_in_the_mean": 3, "shift_eV": "the zero", "O 1s binding energy from the valence edge of Si, eV": {"HSE06": 532.01, "r²SCAN": 532.35, "PBEsol": 532.5}, "standard_deviation_of_their_initial_state_shifts_in_PBEsol_eV": 0.14, "slope_of_the_layer's_initial_state_shifts_along_z_in_PBEsol_eV_per_nm": -0.26, "part of the line that is screening by the other layers, in the continuum model, eV": -0.19}], "the_same_atoms_in_the_clean_stack": [{"atom": "Si112", "place": "1.0 Å into the Si from interface 1", "bonds_angstrom": {"H119": 1.5, "Si103": 2.318, "Si104": 2.342, "Si118": 2.35}, "iao_charge": -0.01, "Si 2p shift, eV": {"HSE06": -0.07, "r²SCAN": -0.05, "PBEsol": -0.11}, "parts_of_PBEsol's_shift_eV": {"initial_state": -0.39, "final_state": 0.28}}, {"atom": "O222", "place": "0.6 Å into the amorphous Si₄O₅N₂ from interface 1", "bonds_angstrom": {"Si180": 1.625, "Si109": 1.649}, "bond_angles_degrees": [168], "iao_charge": -0.9, "O 1s shift, eV": {"HSE06": -0.78, "r²SCAN": -0.79, "PBEsol": -0.77}, "parts_of_PBEsol's_shift_eV": {"initial_state": 0.08, "final_state": -0.85}}], "with_the_defect": [{"charge": "0", "net_spin_moment_mu_B": 0, "Fermi levels at which our DFT code's HSE06 has it lowest of the charges that stayed at the defect, in eV over the valence edge of Si where that layer comes nearest, in a gap of 1.13 eV": [0.0, 1.13], "place": "0.9 Å into the Si from interface 1", "new_bonds_angstrom": {"Si112–F237": 1.64}, "atoms_with_a_hole": [{"atom": "F237", "which": "added", "place": "0.9 Å into the Si from interface 1", "bonds_angstrom": {"Si112": 1.641}, "iao_charge": -0.56, "F 1s binding energy from the valence edge of Si, eV": {"HSE06": 684.83, "r²SCAN": 685.2, "PBEsol": 685.29}}, {"atom": "Si112", "which": "bonded to the added F", "place": "1.0 Å into the Si from interface 1", "bonds_angstrom": {"F237": 1.641, "Si103": 2.323, "Si104": 2.351, "Si118": 2.365}, "iao_charge": 0.49, "Si 2p shift, eV": {"HSE06": 1.03, "r²SCAN": 1.03, "PBEsol": 0.91}, "parts_of_PBEsol's_shift_eV": {"initial_state": 0.5, "final_state": 0.41}, "change_eV": {"HSE06": 1.1, "r²SCAN": 1.09, "PBEsol": 1.01}, "parts_of_PBEsol's_change_eV": {"initial_state": 0.89, "final_state": 0.12}}, {"atom": "O222", "which": "3.3 Å from the defect's centre", "place": "0.6 Å into the amorphous Si₄O₅N₂ from interface 1", "bonds_angstrom": {"Si180": 1.623, "Si109": 1.648}, "bond_angles_degrees": [166], "iao_charge": -0.89, "O 1s shift, eV": {"HSE06": -0.84, "r²SCAN": -0.85, "PBEsol": -0.82}, "parts_of_PBEsol's_shift_eV": {"initial_state": -0.03, "final_state": -0.79}, "change_eV": {"HSE06": -0.06, "r²SCAN": -0.06, "PBEsol": -0.05}, "parts_of_PBEsol's_change_eV": {"initial_state": -0.11, "final_state": 0.06}}], "near_atoms_angstrom": {"F237": [0.01, 0.82, 0.01], "Si112": [-0.01, -0.82, -0.01], "Si118": [0.09, -0.99, 2.34], "Si104": [1.99, -1.06, -1.22], "Si103": [-1.96, -1.18, -1.23], "N134": [-0.7, 0.57, 2.88], "O222": [0.22, 2.9, 1.56], "Si93": [-1.93, 0.8, -2.57], "N139": [1.8, -1.02, 2.58], "Si97": [1.91, 0.89, -2.57], "O213": [-3.07, 0.18, 1.5], "Si109": [-0.05, 3.48, 0.05], "Si100": [-2.02, 2.72, -1.19], "Si105": [1.85, 2.91, -1.28], "Si180": [0.16, 2.14, 2.99], "Si117": [-3.63, -0.97, 0.44], "Si157": [-2.43, 0.4, 2.99], "Si113": [3.82, -0.97, 0.29], "N129": [-0.56, -2.49, 3.04]}, "PBEsol's initial-state changes of the near atoms' lines, with no hole, eV": {"Si112 2p": 0.89, "Si118 2p": 0.0, "Si104 2p": -0.02, "Si103 2p": -0.05, "N134 1s": 0.07, "O222 1s": -0.11, "Si93 2p": 0.04, "N139 1s": 0.04, "Si97 2p": 0.04, "O213 1s": 0.01, "Si109 2p": -0.05, "Si100 2p": -0.03, "Si105 2p": -0.03, "Si180 2p": 0.0, "Si117 2p": 0.0, "Si157 2p": 0.03, "Si113 2p": 0.01, "N129 1s": 0.0}}], "agreement_of_the_functionals_on_the_changes": {"margin": 0.1, "all methods": {"on_each_atom's_sign": {"agree": 1, "disagree": 0, "too_close_to_tell": 1}, "on_each_pair's_order": {"agree": 1, "disagree": 0}}, "r²SCAN against HSE06": {"on_each_atom's_sign": {"agree": 1, "disagree": 0, "too_close_to_tell": 1}, "on_each_pair's_order": {"agree": 1, "disagree": 0}, "mean_difference": -0.005, "mean_absolute_difference_as_percent_of_the_mean_size": 0.9, "mean_absolute_difference_in_changes_between_atoms_as_percent_of_their_mean_size": 0.9}, "PBEsol against HSE06": {"on_each_atom's_sign": {"agree": 1, "disagree": 0, "too_close_to_tell": 1}, "on_each_pair's_order": {"agree": 1, "disagree": 0}, "mean_difference": -0.04, "mean_absolute_difference_as_percent_of_the_mean_size": 8.6, "mean_absolute_difference_in_changes_between_atoms_as_percent_of_their_mean_size": 8.6}}, "median minutes for one hole on 32 CPUs, with each functional starting from the last one's orbitals": {"PBEsol": 2.7, "r²SCAN": 3.7, "HSE06": 15.8}, "run_times": ["single points of the ground state in VASP, in PBEsol, then r²SCAN, then HSE06, 2 runs (236 atoms): 1,782 to 2,059 s each on 32 vCPUs (AMD EPYC).", "single points with a core hole in VASP, in PBEsol, then r²SCAN, then HSE06, 12 runs (236 atoms): 923 to 1,903 s each on 32 vCPUs (AMD EPYC, Intel Xeon)."]}